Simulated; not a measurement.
{"formula": "RbCrTe2", "space_group": "P-3m1", "property": "magnetic ground state among collinear orders", "method": {"name": "r²SCAN+rVV10", "program": "dft", "known_error": "On insulators without a U in our tests, it told rightly whether a magnet has a net moment or is an antiferromagnet in 124 of 135, missed measured ordered moments by 0.4 μB on average, and gave an order to 9 of 22 that really have none. Its competing phases and elements may have used any of our builds. Put on one zero, their energies agreed within 0.13 meV per atom in nine of ten, but about one magnetic run in fifty ended in another state."}, "notes": ["The moments are spins alone, and a site's is that within a sphere whose radius is about 0.4 of its atom's shortest bond.", "The values with spin–orbit coupling rest on a further run, with no atom moved and the spins started along c. All the others leave it out.", "Without a U, the gap in r²SCAN+rVV10 of a compound with moments on an open d shell can be several times too narrow.", "With spin–orbit coupling a gap in r²SCAN+rVV10 is usually too narrow, so it needn't be nearer the real one than the gap without."], "caution": "Some of these results are doubtful; see the notes after them.", "values": {"magnetic_order": "antiferromagnetic", "kind_of_order_is_decided_in_this_method": false, "net_moment_μB_per_formula_unit": 0.0, "site_moments_μB": {"Cr": [3.24, -3.24], "Te": [0.15, -0.15]}, "with_spin_orbit": {"sizes_of_spin_moments_μB": {"Cr": 3.24}}, "without_it_on_the_same_k_points": {"sizes_of_spin_moments_μB": {"Cr": 3.24}}, "list_of_orders": [{"order": "the ground state's order (spins opposed in none of the Cr–Cr pairs at 4.13 Å and all at 8.27 Å)", "energy_meV_per_magnetic_atom": -0.8}, {"order": "spins opposed in none of the Cr–Cr pairs at 4.13 Å and half at 8.27 Å", "energy_meV_per_magnetic_atom": -0.4}, {"order": "parallel spins", "energy_meV_per_magnetic_atom": 0}, {"order": "spins opposed in 1/3 of the Cr–Cr pairs at 4.13 Å and none at 8.27 Å", "energy_meV_per_magnetic_atom": 28}]}, "structure": {"cell": {"a": 4.135, "c": 8.274}, "sites": [["Rb", "1a", 0, 0, 0], ["Cr", "1b", 0, 0, 0.5], ["Te", "2d", "1/3", "2/3", 0.326]], "relaxed_in": "r²SCAN+rVV10", "starting_structure": "a calculated one, made by putting other elements into a structure from the Materials Project or the Crystallography Open Database and relaxing it with the learned potential PET-OMat"}, "ground_state": {"method": "r²SCAN+rVV10", "program": "dft", "energy_above_hull_meV_per_atom": 0}, "notes_on_the_results": {"notes": ["By their coarse meshes of k-points, the list's energies can be several meV off.", "The magnetic order is undecided, since the lowest states are too close to rank with confidence. One of them has a net moment of 3.0 μB per formula unit, and the values are for another. Spins are parallel out to 7.16 Å, and opposed in 1/4 of the Cr–Cr pairs at 8.27 Å and in all at 9.25 Å. The spins form alternating (001) layers, 8.3 Å apart.", "This is the lowest state found from seven collinear starts. The list's distances and energies, per Cr, are from rougher runs with fewer k-points, on the structure relaxed from parallel spins. With the full k-points, and relaxed only where that promised a gain, this state lies 0.8 meV per Cr below parallel spins. Relaxing this order promised next to no gain, so its structure is the one to which the parallel start relaxed. In the rougher runs, an opposed order at −0.8 meV per Cr has a gap in r²SCAN+rVV10 that is 0.13 eV wider than parallel spins'. The list leaves out further states, from +65 up."]}}